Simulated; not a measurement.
{"property": "capture of carriers at a defect's level", "host": "wurtzite AlN", "formula": "AlN", "space_group": "P6_3mc", "defect": "C on a site of N next to Zr on a site of Al", "symbol": "C_N–Zr_Al", "level": "(0/-1)", "series": ["Capture at the levels of C_N–Zr_Al in wurtzite AlN", "Capture at the (0/-1) level of C_N in wurtzite AlN, alone and with a neighbouring defect", "Capture at the (0/-1) level of Zr_Al in wurtzite AlN, alone and with a neighbouring defect"], "method": "Every value is calculated by DFT, and not measured, in our plane-wave PAW DFT code. Each is under its method's name: the screened hybrid HSE06; DD-r²SCAN, which is r²SCAN with a share of 1/ε∞ = 0.236 of unscreened exact exchange; the middle-range hybrid HISS; or plain r²SCAN, whose gap is too narrow. The cell has 160 sites, on r²SCAN's lattice, with one mean-value k-point and smooth cutoffs centred on 480 eV (HSE06 and HISS) and 510 eV (DD-r²SCAN and r²SCAN). Each charge's start came from a search of many sites, shapes and spins in r²SCAN and HSE06, on an earlier build. HSE06 relaxed those starts. To find two states that a downhill path joins, one charge's structure is then given the other charge and relaxed. Each method relaxed both states at those spins, and followed each along the line through the minima, with closed shells kept unpolarised. Lower electronic states were searched for at both minima's structures, and not at the other points. The points take a looser SCF tolerance than the default, which moved a test's energy by under 0.2 meV. Where the carrier leaves its orbital on the defect, the difference of the two curves is extended as a straight line. Levels have Kumagai and Oba's correction (Phys. Rev. B 89, 195205), and count from that method's own band edges. The ions beyond the cell are added, as a second vibration that a point charge displaces, to the relaxation energies, Huang–Rhys factors, light, barriers and cross-sections. Cross-sections follow Alkauskas, Yan and Van de Walle (Phys. Rev. B 90, 075202), on each method's anharmonic curves. All take HSE06's electron–phonon coupling with the bands within 26 meV of the edge, uncorrected for the cell's charge, and a point charge's Sommerfeld factor at HSE06's harmonic mean mass. That analysis is by our own code. There is no spin–orbit coupling, dispersion term, vibrational entropy or narrowing of the gap by vibrations.", "lab_check": {"result": "This kind missed most of the marks that were set before it was compared with measurements. Only its levels passed. The figures are HSE06's, mostly for Si, Ge and GaN, and no gate oxide or silicon nitride was checked.", "levels": "Passed in HSE06 and DD-r²SCAN, and missed in the other two. 55 of 57 were found, and missed by 0.13 eV on average (10% of the gap), and by up to 0.67. DD-r²SCAN's missed by 0.13, HISS's by 0.18 and r²SCAN's by 0.28. Differences within a host missed by 0.14 eV, which is 90% of their mean size, though those over 0.2 eV had the right sign in 93% of pairs. The only three in oxides (Ga₂O₃ and ZnO) were all about 0.4 eV too shallow (34 to 71% of their depth). HSE06's gaps of GaN and AlN are 8% too narrow, and the other hybrids' 5 to 16% too wide. Oxides' gaps may be further off.", "relaxation_energies": "Missed. 20 were too large by 0.17 eV on average (53% of the measured mean), as an offset and not a factor, and the other hybrids' were larger still. In GaN about 0.07 eV of that comes from how the measured ones are defined. Changes within a host were good to 28%, and those over 0.1 eV had the right sign in 96% of pairs. Ten phonon energies were 37% too low, largely as they leave out the ions beyond the cell.", "light": "Missed. All 16 energies were too low, by 0.45 eV on average (17%; DD-r²SCAN's missed by 12% and HISS's by 11%) and by up to 1.3 in ZnO, though changes over 0.2 eV within a host all had the right sign. Ten widths in GaN were within 11% on average, but their order was unreliable.", "cross_sections": "Missed badly. 30 of 44 got a value. The 16 that release under three times their relaxation energy were off by a median factor of 10, and by up to 10⁵. The other 14 were off by a median factor of about 6,000, and by up to 10¹⁰ or more, nearly all too low, as were all 7 at attractive centres.", "barriers": "Missed. The cross-sections' own had a value for only 11, which missed by 0.02 eV on average, or as much as their size. Of the 16 classical barriers on the curves, 8 were under 0.1 eV, and the rest were 0.12 to 2.3 eV. So a high barrier or a small cross-section here doesn't show that the real capture is slow."}, "known_error": "A random sample, of 69 levels of 25 defects, was repeated in HSE06 in a cell about twice as large, at one k-point. In gaps over 2 eV the levels moved by 0.3% of the gap on average, the relaxation energies by 1.5% of their mean and the barriers by 5% of theirs. In narrower gaps those were 1.3%, 7% and 27%, the last mostly in a few cases. Cross-sections typically moved under twofold, but at worst by over 10⁵ (in Ge). By the later, fuller set of those repeats, about one in nine distances between the minima, and one in seven Huang–Rhys factors, moved by 10% or more. Searching 26 crossings in all coordinates changed their barriers by about 20% of their mean, and lowered 5 by over 0.1 eV. In a small cell, VASP's HSE06 repeated 172 sums of the two relaxation energies to 0.3% of their mean in the wider gaps, and to 0.5% in the narrower. In one more it ended in another electronic state, and was 55% higher. A barrier that rests on an extended curve is rough. Searching 61 defects again, with three times the random moves, found a lower state at 7 of their 183 stable charges (4%).", "definitions": "Q is the mass-weighted distance along the straight line from the higher charge's minimum (x = 0) to the lower's (x = 1). A charge's relaxation energy is its energy at the other's structure above its own minimum. Its phonon energy is from the cell's curvature along Q about that minimum, and its Huang–Rhys factor counts the phonons in its relaxation. A barrier on the curves is the least classical energy at which the two states meet, with the carrier at its band's edge. Tunnelling or a crossing off the line can make a real activation energy far lower, and a repulsive centre's field adds to it. Marcus's is (released − λ)²/4λ, for the mean relaxation energy λ, where the two are within twofold. A capture is inverted if it releases more than the final charge's relaxation energy. Light's energies are vertical ones, between the level and that band's edge. They're given where they lie in the gap and both charges keep the carrier on the defect, and don't show that it glows. A width is at half height, for a Gaussian. It takes one vibration along the line for all those in the cell, and so is narrower than they would give wherever soft and stiff ones both take part. A cross-section is for direct capture by many phonons alone, into one final structure, and is the coefficient over √(3kT/m), with the density-of-states mass. It leaves out capture through excited or hydrogen-like states, other vibrations, Auger capture and light, so a real one can be far larger. The carrier is taken to be in its band, though many oxides trap holes by themselves. A host's atom between the sites, with an empty site beside it, has sometimes just swung aside by about 1 Å, with its bonds whole. A small v is a vacancy.", "notes_with_values_in_HSE06_unless_they_name_another_method": ["Some of these results are doubtful; see the notes after them."], "band_gap_eV": {"HSE06": 5.59, "DD-r²SCAN": 6.65, "HISS": 6.62, "r²SCAN": 4.91}, "level_above_valence_band_eV": {"HSE06": 5.48, "DD-r²SCAN": 6.04, "HISS": 6.04, "r²SCAN": 4.92}, "distance_between_the_minima_u½Å": {"HSE06": 1.77, "DD-r²SCAN": 1.77, "HISS": 1.7, "r²SCAN": 1.79}, "longest_move_of_an_atom_Å": {"HSE06": 0.15, "DD-r²SCAN": 0.15, "HISS": 0.15, "r²SCAN": 0.15}, "part_of_each_relaxation_energy_from_ions_beyond_the_cell_eV": 0.2, "states": [{"charge": 0, "net_spin_μB": 0, "structure_in_HSE06": "One C lies on a 4-fold site of N, with 3 Al at 1.92 Å and 1 Zr at 2.04 Å. One Zr lies on a 4-fold site of Al, with 1 C at 2.04 Å and 4 N at 2.06 to 2.92 Å. Those two atoms are 2.04 Å apart.", "relaxation_energy_eV": {"HSE06": 0.79, "DD-r²SCAN": 0.85, "HISS": 0.83, "r²SCAN": 0.83}, "phonon_energy_meV": {"HSE06": 40, "DD-r²SCAN": 42, "HISS": 43, "r²SCAN": 41}, "Huang_Rhys_factor": {"HSE06": 16.0, "DD-r²SCAN": 17.0, "HISS": 16.0, "r²SCAN": 17.0}}, {"charge": -1, "net_spin_μB": 1, "structure_in_HSE06": "One C lies on a 4-fold site of N, with 3 Al at 1.89 to 1.90 Å and 1 Zr at 2.15 Å. One Zr lies on a 4-fold site of Al, with 4 N at 2.09 to 2.78 Å and 1 C at 2.15 Å. Those two atoms are 2.15 Å apart.", "relaxation_energy_eV": {"HSE06": 0.69, "DD-r²SCAN": 0.75, "HISS": 0.75, "r²SCAN": 0.67}, "phonon_energy_meV": {"HSE06": 38, "DD-r²SCAN": 40, "HISS": 41, "r²SCAN": 39}, "Huang_Rhys_factor": {"HSE06": 15.0, "DD-r²SCAN": 15.0, "HISS": 15.0, "r²SCAN": 14.0}}], "electron_capture": {"reaction": "C_N–Zr_Al(0) + e⁻ → C_N–Zr_Al(-1)", "centre": "neutral", "energy_released_eV": {"HSE06": 0.11, "DD-r²SCAN": 0.61, "HISS": 0.58, "r²SCAN": -0.02}, "barrier_rests_on_an_extended_curve_in": "DD-r²SCAN and HISS", "barrier_on_the_curves_eV": {"DD-r²SCAN": 0.01, "HISS": 0.01}, "Marcus's_barrier_eV": {"HSE06": 0.13, "DD-r²SCAN": 0.01, "HISS": 0.01, "r²SCAN": 0.2}, "absorbed_light_that_frees_the_carrier_eV": {"HSE06": 0.9, "DD-r²SCAN": 1.46, "HISS": 1.41, "r²SCAN": 0.81}, "doubts_on_the_cross_section": "The coupling along the line is very weak, as it is where symmetry forbids it, so other vibrations, or a band just past the edge, may carry the capture.", "direct_multiphonon_cross_section_at_300_K_cm²": {"HSE06": 4.4e-20, "DD-r²SCAN": 5.4e-18, "HISS": 4.3e-18, "r²SCAN": 2.4e-21}, "its_range_among_the_hybrids_in_decades": 2.1, "in_HSE06": {"coupling_eV_per_u½Å": 0.0013, "coupling_taken_at": "C_N–Zr_Al(-1)", "Sommerfeld_factor_at_300_K": 1.0, "coefficient_at_300_K_cm³_per_s": 9.4e-13, "cross_section_cm²": {"150 K": 1e-20, "450 K": 9.7e-20}, "its_activation_energy_near_300_K_eV": 0.06}}, "hole_capture": {"reaction": "C_N–Zr_Al(-1) + h⁺ → C_N–Zr_Al(0)", "centre": "attractive", "energy_released_eV": {"HSE06": 5.48, "DD-r²SCAN": 6.04, "HISS": 6.04, "r²SCAN": 4.92}, "barrier_on_the_curves_eV": {"HSE06": "over 2.5", "DD-r²SCAN": "over 2.5", "HISS": "over 2.5", "r²SCAN": "over 2.5"}, "Marcus's_barrier_eV": {"HSE06": "over 2.5", "DD-r²SCAN": "over 2.5", "HISS": "over 2.5", "r²SCAN": "over 2.5"}, "emitted_light_eV": {"HSE06": 4.7, "DD-r²SCAN": 5.19, "HISS": 5.2, "r²SCAN": 4.1}, "its_width_at_0_K_eV": {"HSE06": 0.51, "DD-r²SCAN": 0.53, "HISS": 0.53, "r²SCAN": 0.52}, "doubts_on_the_cross_section": "In HSE06 the capture releases over three times its relaxation energy, where one vibration gives far too little, and other routes usually take over. An attractive centre often captures much faster through its hydrogen-like states.", "direct_multiphonon_cross_section_at_300_K_cm²": {"HSE06": "under 1e-24", "DD-r²SCAN": "under 1e-24", "HISS": "under 1e-24", "r²SCAN": "under 1e-24"}, "in_HSE06": {"coupling_eV_per_u½Å": 0.0098, "coupling_taken_at": "C_N–Zr_Al(-1)", "Sommerfeld_factor_at_300_K": 16.0}}, "agreement_between_methods": {"the_level_lies": {"in the gap's upper half": "HSE06, DD-r²SCAN and HISS", "outside the gap": "r²SCAN"}, "the_lower_barrier_on_the_curves_is": {"the electron's": "HSE06, DD-r²SCAN, HISS and r²SCAN"}, "the_electron's_capture_is": {"not inverted": "HSE06, DD-r²SCAN, HISS and r²SCAN"}, "the_hole's_capture_is": {"inverted": "HSE06, DD-r²SCAN, HISS and r²SCAN"}, "range_of_λ_among_the_hybrids_as_percent_of_its_mean": 8}, "atoms_in_HSE06": {"orbital_that_takes_the_carrier": "By Löwdin's projections at x = 0.5 and one k-point, which can make like atoms differ, it has 62% on Zr1 (mostly d), and 3% on the half of the atoms that is furthest from the defect.", "bonds_and_near_distances_that_change_most_Å_from_0_to_-1": ["N4–Zr1 2.921 → 2.780", "C1–Zr1 2.040 → 2.148", "N2–Zr1 2.057 → 2.129", "N1–Al5 1.883 → 1.837", "Al4–N3 1.881 → 1.837", "N1–Zr1 2.057 → 2.089"], "columns": "atom | place at x = 0, in Å from the defect's middle | move to x = 1, in Å | moments at x = 0 and 1, in μB | Bader charges likewise", "nearest_atoms": ["C1 | 0.00 0.00 1.02 | -0.02 -0.01 -0.03 | 0.00 0.02 | -2.70 -2.81", "Zr1 | 0.00 0.00 -1.02 | -0.06 -0.03 -0.14 | 0.00 0.49 | 2.23 1.92", "Al1 | 1.59 0.92 1.58 | -0.04 -0.02 -0.03 | 0.00 0.01 | 2.46 2.45", "Al2 | -1.59 0.92 1.58 | 0.01 -0.01 -0.02 | 0.00 0.01 | 2.46 2.45", "Al3 | 0.00 -1.84 1.58 | -0.01 0.02 -0.02 | 0.00 0.01 | 2.46 2.45", "N1 | -1.71 0.99 -1.58 | -0.06 0.09 0.01 | 0.00 0.03 | -2.29 -2.35", "N2 | 1.71 0.99 -1.58 | 0.03 0.02 -0.02 | 0.00 0.03 | -2.29 -2.35", "N3 | 0.00 -1.98 -1.58 | 0.04 -0.10 0.01 | 0.00 0.03 | -2.29 -2.35", "N4 | 0.00 0.00 -3.94 | 0.02 0.01 0.00 | 0.00 0.02 | -2.48 -2.52", "Al4 | 1.58 -2.76 -0.92 | 0.02 -0.02 0.02 | 0.00 0.01 | 2.48 2.48", "Al5 | -1.59 2.75 -0.92 | -0.01 0.03 0.02 | 0.00 0.01 | 2.48 2.48"]}, "curves_in_HSE06": {"columns": "x | Q in u½Å | the cell's energy in eV above its own minimum, of C_N–Zr_Al(0) | of C_N–Zr_Al(-1). Brackets mark a point that the curve leaves out, as one charge's electrons are changing their state there or before it, and a dash one that wasn't obtained.", "points": ["-2.07 | -3.65 | 2.606 | –", "-1.52 | -2.69 | 1.404 | –", "-1.00 | -1.77 | 0.603 | –", "-0.49 | -0.86 | 0.141 | (0.930)", "0.00 | 0.00 | 0.000 | (0.485)", "0.25 | 0.44 | 0.037 | 0.285", "0.50 | 0.88 | 0.147 | 0.130", "0.75 | 1.32 | 0.330 | 0.033", "1.00 | 1.77 | 0.585 | 0.000", "1.52 | 2.68 | 1.340 | 0.149", "2.03 | 3.59 | 2.397 | 0.609", "2.55 | 4.51 | 3.767 | 1.406", "3.10 | 5.46 | 5.518 | 2.604"]}, "host_crystal": {"primitive_cell_Å": ["3.1071 0.0000 0.0000", "-1.5536 2.6908 0.0000", "0.0000 0.0000 4.9789"], "supercell_matrix": [[-4, 0, 0], [1, -2, 2], [2, 5, 0]], "nearest_image_Å": 12.4, "means_over_directions_in_r²SCAN": {"optical_permittivity": 4.24, "static_permittivity": 8.23, "mean_longitudinal_optical_phonon_meV": 113}, "masses_of_one_band_and_valley_in_HSE06": {"electron": {"density_of_states": 0.3, "harmonic_mean": 0.3}, "hole": {"density_of_states": 1.6, "harmonic_mean": 0.64}}}, "notes_on_the_results": {"notes_with_values_in_HSE06_unless_they_name_another_method": ["In HSE06, DD-r²SCAN, HISS and r²SCAN the carrier changes its orbital on the defect between the minima. The curves keep to one orbital, so barriers beyond that change are less sure.", "In r²SCAN the level lies outside the gap, so one of the two charges would give up its carrier to a band."]}, "run_times": ["HSE06 relaxation and search for lower electronic states in our DFT code, 3 runs (160 atoms): 16 to 35 s each on one H100.", "HSE06 in our DFT code: both charges' relaxations, the points of both curves, and the searches for lower electronic states (160 atoms): 132 s on one H100.", "HSE06 relaxation of the perfect supercell, and band edges in the primitive cell, in our DFT code (160 atoms): 16 s on one H200.", "HSE06 electron–phonon couplings with the band edges in our DFT code (160 atoms): 64 s on one H100.", "DD-r²SCAN in our DFT code: both charges' relaxations, the points of both curves, and the searches for lower electronic states (160 atoms): 249 s on one H100.", "DD-r²SCAN relaxation of the perfect supercell, and band edges in the primitive cell, in our DFT code (160 atoms): 17 s on one H200.", "HISS in our DFT code: both charges' relaxations, the points of both curves, and the searches for lower electronic states (160 atoms): 270 s on one H100.", "HISS relaxation of the perfect supercell, and band edges in the primitive cell, in our DFT code (160 atoms): 34 s on one H200.", "r²SCAN in our DFT code: both charges' relaxations, the points of both curves, and the searches for lower electronic states (160 atoms): 603 s on 32 vCPUs (AMD EPYC 9755).", "r²SCAN relaxation of the perfect supercell, and band edges in the primitive cell, in our DFT code (160 atoms): 12 s on one H200."]}